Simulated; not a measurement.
{"property": "core-level binding energies and their shifts (XPS)", "surface": "dried amorphous SiO₂, with strained, exposed Si and 1.4 free OH per nm²", "species": "SiH3(NSi2H6) (trisilylamine), after a reaction on the surface. It is split into H6NSi2 (bonded to the surface's Si) and SiH3 (bonded to the surface's O). Within the adsorbate 1 Si–N bond opened. Within the slab 1 Si–O bond opened.", "structure_from": "r²SCAN+rVV10 in our DFT code relaxed it, after a search with a learned potential. That search was for the whole adsorbate and met this product on the way, so other products may lie lower, and the barrier to it wasn't calculated.", "series": ["Core levels of the products of the adsorption of the monoaminosilanes on dried amorphous SiO₂, with strained, exposed Si and 1.4 free OH per nm², changing the amino group", "Core levels of the products of the adsorption of SiH3(NSi2H6) on amorphous SiO₂, changing how the surface is ended"], "slab": "The slab was cut from a glass that the learned potential PET-MAD-S 1.6 quenched from the melt, and that r²SCAN+rVV10 relaxed to zero stress. Its lower part is held, and the cut bonds there are capped with H or OH. That potential chose which silanols to condense, and annealed the top, and r²SCAN+rVV10 then chose among several forms. Here its cell has 58 O, 32 Si, 17 H and N in all, on 1.45 nm², which makes 0.69 of the added species per nm². This is one patch of 1.5 nm² of one glass, whose sites differ from each other and from other patches'. It has strained small rings, and hollows about 5 Å deep. Its two silanols are a vicinal pair, with no hydrogen bond. One top Si is strongly flattened, and may be unusually reactive. The clean face is metastable, as a rearranged form of a slab of 95 atoms lies about 2.4 eV lower in r²SCAN+rVV10.", "definition": "A binding energy is the energy that takes one electron out of that atom's core shell, with the other electrons relaxed and the nuclei held, as in the main line of an X-ray photoelectron spectrum (XPS). It counts from the clean face's vacuum level, with the substrate's own lines held where they are on the clean face, as spectra are aligned in practice. A measured spectrum counts from the sample's Fermi level, and so lies several eV lower, so it's the distances between the lines here, the substrate's included, that compare with one. A shift is this line less the other, so that a positive one is a higher binding energy. Its initial-state part is the change in the depth of the shell's Kohn–Sham level without a hole, and its final-state part is the rest, which is negative where the hole is better screened. Satellites, multiplets and vibrations are left out.", "method": "Plane-wave PAW DFT in VASP 6.6.1, in r²SCAN, HSE06 and PBEsol, all on that one structure, with a cutoff of 450 eV, real-space projectors, Gaussian smearing of 0.05 eV, the Γ point, and the Coulomb kernel cut off across the vacuum. The PAW files are O, Si_GW, H and N_GW. Each energy is the difference of two self-consistent total energies, with and without the hole (ΔSCF). The hole is spherical and has no spin, and the rest of the core is frozen. The runs have no spin. The electron leaves the slab. Our own classical correction turns the thin slab, with a hole in every cell, into a thick solid with one hole. It treats the hole as a charge in a layered dielectric (after Komsa and Pasquarello, Phys. Rev. Lett. 110, 095505, 2013), whose permittivity is the slab's own answer to a field in r²SCAN. With a hole the bands' fillings are held, with few or no empty bands, so VASP's warnings of too few bands and of their order are expected. The energy is minimised until a step gains under 3 meV, or for at most 16 steps (twice, if those still gain over 30), in PBEsol from the ground state's orbitals, and then in each other functional from the last one's. That aims at the state which grows out of the ground state, though where the hole pulls an empty level down, electrons can drift into it. Charges are Bader's, from critic2, and count the hole's own. They're only a rough guide to a shift, since a hole makes its atom's basin swell, and the border between two atoms of one element moves easily. So a species' gain of Bader electrons overstates what the hole draws from the slab, most of all where its atom is bonded to the surface. A bond here is a distance within about 0.4 Å of the sum of two covalent radii. For H that is 0.3 Å, so a line's fragment may be named without an H that bridges to the surface.", "scale": "The calculation gives only differences, so each functional is made to match one measured line of each element, which no shift depends on: Si 2p3/2 at 107.1 eV in SiH4 gas (our estimate from the 107.3 eV that Ozaki et al., 2016 give for Si 2p, which we take for the doublet's centre); N 1s at 405.52 eV in NH3 gas (as given by Jana and Herbert, 2023); O 1s at 539.9 eV in H2O gas (as given by Ozaki et al., 2016).", "known_errors": "Our lab check was on OH, water and small molecules on oxides, half of them on TiO₂. r²SCAN missed 14 measured shifts between two lines of one element in one sample by 0.30 eV on average, or 11% of their mean size (HSE06 by 0.31 eV and PBEsol by 0.29 eV), and by 1.1 at most, and had the right sign in 14 of the 14 of 0.2 eV or more. It missed 4 distances between lines of unlike elements by 0.34 eV on average, or 0.16% (HSE06 by 0.26 eV and PBEsol by 0.53 eV), and by 0.5 at most. That met our own marks. It had no case like this one, with such a species on this sort of substrate, so these values' errors may be larger. On the molecules by which we chose the PAW files, r²SCAN's shifts differed on average from those of all-electron PySCF, whose whole core relaxes, by 0.18 eV for Si (7%; 6 molecules; 0.11 eV in the final-state part alone), 0.04 eV for N (1%; 8 molecules; 0.02 eV in the final-state part alone) and 0.03 eV for O (2%; 8 molecules; 0.05 eV in the final-state part alone). In tests on a few insulators and semiconductors, a line moved by 0.03 eV on average and 0.16 at most with the holes twice as far apart, at the same coverage (21 holes, in PBEsol); by 0.03 eV on average and 0.10 at most with a thicker slab (9 holes, in PBEsol); by 0.01 eV on average and 0.08 at most with a finer k-mesh (15 holes, in PBEsol); by 0.03 eV on average and 0.13 at most with a cutoff of 600 eV and exact projectors (9 holes, in r²SCAN). Between our thin slabs of one compound, the distance of the substrate's own lines from each other varies by up to about 0.4 eV (0.7 in SrTiO₃). No shift of a surface species from a free molecule was checked against measurements, and such a one also has the error of the face's vacuum level. The lines are for this coverage, and include the field of the species in the other cells. In three PBEsol tests outside metals, a quarter of the coverage moved a line by 0.14 to 0.37 eV, or 14 to 27% of the species' change to the vacuum level. A line also depends on its structure: bonds 0.02 Å shorter moved one molecule's Hf 4f by 0.22 eV.", "substrate": {"about": "Its own lines are of a hole on one atom near the clean slab's middle, which is only 5 Å under its outermost atoms, moved by their initial-state shifts to the mean of that element's atoms there.", "binding_energy_eV": {"Si 2p3/2": {"r²SCAN": 108.81, "HSE06": 108.85, "PBEsol": 108.57}, "O 1s": {"r²SCAN": 538.17, "HSE06": 538.16, "PBEsol": 538.18}}, "standard_deviation_of_those_atoms'_levels_in_r²SCAN_eV": {"Si": 0.18, "O": 0.16}, "electronic_permittivity_in_the_slab's_middle_in_r²SCAN": 2.3, "change_of_the_vacuum_level_from_the_clean_face's_in_r²SCAN_eV": -0.19}, "lines": [{"line": "Si 2p3/2", "atom": "Si1", "which_is": "Si in SiH3, bonded to 3 H, and to O of the surface", "atoms_like_it_with_itself": 1, "bond_lengths_ang": {"H": [1.48, 1.48, 1.49], "surface O": [1.63]}, "height_over_the_clean_face's_outermost_heavy_atom_ang": -1.1, "binding_energy_eV": {"r²SCAN": 107.25, "HSE06": 107.28, "PBEsol": 107.13}, "shifts": [{"from": "the substrate's own line", "eV": {"r²SCAN": -1.56, "HSE06": -1.57, "PBEsol": -1.44}, "initial-state_part_in_r²SCAN_eV": -1.35, "final-state_part_in_r²SCAN_eV": -0.21}, {"from": "free SiH3(NSi2H6)'s Si bonded to 3 H and N", "eV": {"r²SCAN": 0.09, "HSE06": 0.13, "PBEsol": 0.02}, "initial-state_part_in_r²SCAN_eV": 0.81, "final-state_part_in_r²SCAN_eV": -0.72}], "in_r²SCAN": {"bader_charge_without_and_with_the_hole_e": [2.79, 2.18], "species'_gain_of_bader_electrons_with_the_hole": 0.26, "correction_for_the_hole's_images_already_included_eV": 2.21}}, {"line": "N 1s", "atom": "N2", "which_is": "N in H6NSi2, bonded to 2 Si, and to Si of the surface", "atoms_like_it_with_itself": 1, "bond_lengths_ang": {"Si": [1.74, 1.74], "surface Si": [1.7]}, "height_over_the_clean_face's_outermost_heavy_atom_ang": 0.6, "binding_energy_eV": {"r²SCAN": 403.58, "HSE06": 403.63, "PBEsol": 403.69}, "shifts": [{"from": "free SiH3(NSi2H6)'s N bonded to 3 Si", "eV": {"r²SCAN": -0.29, "HSE06": -0.24, "PBEsol": -0.32}, "initial-state_part_in_r²SCAN_eV": 0.43, "final-state_part_in_r²SCAN_eV": -0.72}], "in_r²SCAN": {"bader_charge_without_and_with_the_hole_e": [-2.31, -1.72], "species'_gain_of_bader_electrons_with_the_hole": 0.18, "correction_for_the_hole's_images_already_included_eV": 2.39}}, {"line": "Si 2p3/2", "atom": "Si3", "which_is": "Si in H6NSi2, bonded to 3 H and N", "atoms_like_it_with_itself": 2, "bond_lengths_ang": {"H": [1.48, 1.48, 1.48], "N": [1.74]}, "height_over_the_clean_face's_outermost_heavy_atom_ang": 2.0, "binding_energy_eV": {"r²SCAN": 106.93, "HSE06": 106.96, "PBEsol": 106.84}, "shifts": [{"from": "the substrate's own line", "eV": {"r²SCAN": -1.88, "HSE06": -1.89, "PBEsol": -1.73}, "initial-state_part_in_r²SCAN_eV": -1.74, "final-state_part_in_r²SCAN_eV": -0.14}, {"from": "free SiH3(NSi2H6)'s Si bonded to 3 H and N", "eV": {"r²SCAN": -0.23, "HSE06": -0.19, "PBEsol": -0.26}, "initial-state_part_in_r²SCAN_eV": 0.42, "final-state_part_in_r²SCAN_eV": -0.65}], "in_r²SCAN": {"bader_charge_without_and_with_the_hole_e": [2.73, 2.07], "species'_gain_of_bader_electrons_with_the_hole": 0.12, "correction_for_the_hole's_images_already_included_eV": 2.5}}, {"line": "O 1s", "atom": "O4", "which_is": "surface O bonded to Si, and to Si of the species", "atoms_like_it_with_itself": 1, "bond_lengths_ang": {"Si": [1.6], "species Si": [1.63]}, "height_over_the_clean_face's_outermost_heavy_atom_ang": -2.5, "binding_energy_eV": {"r²SCAN": 537.8, "HSE06": 537.73, "PBEsol": 537.78}, "shifts": [{"from": "the substrate's own line", "eV": {"r²SCAN": -0.37, "HSE06": -0.43, "PBEsol": -0.4}, "initial-state_part_in_r²SCAN_eV": -0.18, "final-state_part_in_r²SCAN_eV": -0.19}], "in_r²SCAN": {"bader_charge_without_and_with_the_hole_e": [-1.63, -0.92], "correction_for_the_hole's_images_already_included_eV": 2.14}}, {"line": "Si 2p3/2", "atom": "Si5", "which_is": "surface Si bonded to 3 O, and to N of the species", "atoms_like_it_with_itself": 1, "bond_lengths_ang": {"O": [1.64, 1.65, 1.65], "species N": [1.7]}, "height_over_the_clean_face's_outermost_heavy_atom_ang": -1.0, "binding_energy_eV": {"r²SCAN": 108.75, "HSE06": 108.79, "PBEsol": 108.51}, "shifts": [{"from": "the substrate's own line", "eV": {"r²SCAN": -0.06, "HSE06": -0.06, "PBEsol": -0.06}, "initial-state_part_in_r²SCAN_eV": 0.11, "final-state_part_in_r²SCAN_eV": -0.17}], "in_r²SCAN": {"bader_charge_without_and_with_the_hole_e": [3.19, 3.36], "correction_for_the_hole's_images_already_included_eV": 2.26}}], "agreement_of_the_functionals": {"shifts_whose_sign_they_agree_on": 5, "shifts_whose_sign_they_disagree_on": 0, "other_shifts_within_0.1_eV_of_zero_in_one_or_more": 2, "their_mean_span": "0.09 eV, or 14% of the shifts' mean size"}, "clean_face's_top_atoms'_binding_energies_in_r²SCAN_eV": ["O bonded to H and Si, 0.3 Å deep: 538.64", "Si bonded to 4 O, 1.1 Å deep: 109.34", "O bonded to 2 Si, 1.6 Å deep: 537.91"], "structure": {"about": "In Å, with z along the outward normal. The atoms with lines are numbered, and the rest of the species and the slab's nearest atoms follow.", "cell_ang": [[12.048, 0.0, 0.0], [-0.184, 12.041, 0.0], [0.0, 0.0, 23.0]], "atoms": ["Si1 0.00 0.00 0.00", "N2 -2.17 -2.51 1.73", "Si3 -2.67 -1.56 3.10", "O4 -0.88 -0.05 -1.37", "Si5 -2.74 -2.27 0.14", "Si -1.21 -3.94 2.04", "H -1.17 -4.13 3.51", "H 0.17 -3.76 1.54", "H -1.84 -5.10 1.38", "H 1.20 0.84 -0.17", "H 0.40 -1.36 0.41", "H -0.83 0.58 1.09", "H -3.37 -2.40 4.10", "H -1.49 -0.95 3.75", "H -3.58 -0.48 2.64", "Si -1.22 0.34 -2.89", "O -3.03 -0.66 -0.07", "O -1.57 -2.90 -0.84", "O -4.23 -2.95 -0.04", "H 0.06 -9.75 1.40", "O 0.00 1.28 -3.35", "O -1.36 -0.97 -3.84", "O -2.66 1.11 -3.04", "O 2.03 2.48 -2.15", "O 0.41 -6.44 0.57", "O 2.14 -0.21 -2.56", "O 0.48 -8.91 1.20", "O 0.64 -2.32 -2.32", "O 0.52 -4.66 -1.23", "Si -5.67 -2.26 -0.39", "Si 1.50 -5.63 -0.38", "Si 1.60 1.23 -3.13", "Si -4.33 0.33 -0.19", "O 2.75 -4.65 0.09", "O -5.56 -0.72 0.22", "Si -0.39 -3.47 -1.84", "O -3.85 1.79 0.39", "O -1.87 -8.16 0.31", "O -3.67 -1.25 -2.81"]}, "run_times": ["the ground state of a slab in VASP, in PBEsol and then r²SCAN and then HSE06, with its answer to a field (108 atoms): 783 s on 16 vCPUs (AMD EPYC).", "a core hole of a slab in VASP, in PBEsol and then r²SCAN and then HSE06, 5 runs (108 atoms): 462 to 643 s each on 16 vCPUs (AMD EPYC, Intel Xeon)."]}